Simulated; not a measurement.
{"material": "monolayer SnSe on ZrN(100)", "family": "contacts to monolayer semiconductors", "design": {"channel": "SnSe", "contact": "ZrN", "face": null}, "system": "monolayer SnSe on ZrN(100)", "channel": "SnSe", "contact": "ZrN", "contact_structure": "rock salt", "contact_face": "(100)", "method": "One unstrained sheet on a slab of the contact, relaxed in r²SCAN+rVV10 by our DFT code, with 0.1 eV of Gaussian smearing, from a structure that the learned potential PET-MAD had chosen and relaxed. The free sheet's HSE06 band edges, with spin–orbit shifts from r²SCAN in VASP, are placed by the electrostatic potential at the sheet's innermost atoms. The values are the cells' weighted mean.", "check_against_measurements": {"summary": "Against published spectra of 18 monolayers on clean conductors (such as those of Bruix et al.), hole barriers were 0.20 eV off (root mean square, and 0.64 at worst), and the change from one channel to another 0.13 eV off, while three monolayer transistors' electron barriers (Xing et al. and Liu et al.) were 0.16 to 0.63 eV under the calculated ones. The change from one contact to another is much less sure: in those spectra it was 0.23 eV off, no better than predicting no change (0.20), and in devices, mostly of thicker flakes that were calculated as one sheet, it was 0.34 eV off against 0.42, a gain that rests on one laboratory's series, with only 5 of 14 large calculated changes measured at half their size or more. One more measured contact gave no result, as its relaxation didn't settle. A later comparison, with one spectrum each of MoSSe, WSSe, PtTe₂, phosphorene, arsenene and PbI₂ (such as that of Sakano et al.), was worse: their hole barriers were 0.38 eV off (0.73 for phosphorene), and a change of channel 0.41 eV, against 0.73 for predicting none. Beyond those, only the dichalcogenides of Mo and W, PtSe₂, InSe and GaSe were compared. The other properties, the metallic compounds and most of the other contacts weren't.", "properties": {"electron barrier": {"bar": "missed, with an error of 0.23 eV in a change of contact in spectra, against 0.20 for predicting no change, though it met the bar in devices and, over all the spectra, for a change of channel", "least_change_taken_as_resolved": "0.45 eV"}, "hole barrier": {"bar": "missed, with an error of 0.23 eV in a change of contact in spectra, against 0.20 for predicting no change, though it met the bar in devices and, over all the spectra, for a change of channel", "least_change_taken_as_resolved": "0.45 eV"}}, "failed": {"a barrier's change between two contacts, against spectra": "an error in a change of 0.23 eV, against a bar of 0.40 and 0.20 for predicting no change, though it beat that against devices"}}, "limits": "This is an ideal, clean and static contact to an undoped sheet, unlike a metal that is evaporated straight onto one. The free sheet's edges are moved rigidly, which leaves out the contact's screening of the gap and the mixing of their states. Barriers read from transistors can be far lower. Only pure Fe, Co and Ni have spin, and no charge density wave is looked for. The sheet can shift one thin slab's work function by up to about 0.3 eV.", "caution": "Some of these results are doubtful; see the notes after them.", "definitions": "The electron barrier is the sheet's conduction edge less the Fermi level, and the hole barrier the Fermi level less its valence edge. The spacing is between the two facing planes of atoms. The work of separation parts the two without letting either relax.", "free_sheet": {"structure": "puckered", "lattice_A": [4.163, 4.5], "ionisation_energy_eV": 4.752, "electron_affinity_eV": 3.206}, "values": {"electron_barrier_eV": 0.234, "hole_barrier_eV": 1.311, "work_function_of_slab_underside_eV": 2.249, "vacuum_level_change_on_adding_sheet_eV": 1.225, "rigid_work_of_separation_J_per_m2": 1.353, "spacing_between_outer_planes_A": 2.888}, "cells": [{"contact_thickness": "4 planes", "contact_strains": [0.0364, -0.0412], "area_A2": 93.68, "weight": 0.5, "values": {"electron_barrier_eV": 0.227, "hole_barrier_eV": 1.318, "work_function_of_slab_underside_eV": 2.236, "vacuum_level_change_on_adding_sheet_eV": 1.249, "rigid_work_of_separation_J_per_m2": 1.456, "spacing_between_outer_planes_A": 2.879}, "largest_force_eV_per_A": 0.084, "structure_from_learned_potential": {"cell_A": [[-8.326, 4.5, 0.0], [-4.163, -9.0, 0.0], [0.0, 0.0, 27.008]], "symbols": ["Sn", "Sn", "Se", "Se", "Sn", "Sn", "Se", "Se", "Sn", "Sn", "Se", "Se", "Sn", "Sn", "Se", "Se", "Sn", "Sn", "Se", "Se", "Zr", "Zr", "Zr", "Zr", "Zr", "Zr", "Zr", "Zr", "Zr", "N", "N", "N", "N", "N", "N", "N", "N", "N", "Zr", "Zr", "Zr", "Zr", "Zr", "Zr", "Zr", "Zr", "Zr", "N", "N", "N", "N", "N", "N", "N", "N", "N", "Zr", "Zr", "Zr", "Zr", "Zr", "Zr", "Zr", "Zr", "Zr", "N", "N", "N", "N", "N", "N", "N", "N", "N", "Zr", "Zr", "Zr", "Zr", "Zr", "Zr", "Zr", "Zr", "Zr", "N", "N", "N", "N", "N", "N", "N", "N", "N"], "positions_A": [[-15.901, -5.326, 17.02], [-13.902, -3.074, 19.924], [-15.958, -4.963, 19.681], [-13.924, -2.804, 17.212], [-15.889, -0.678, 17.135], [-13.767, 1.352, 20.008], [-15.879, -0.526, 19.914], [-13.748, 1.621, 17.287], [-11.786, -5.246, 16.972], [-9.612, -3.094, 19.884], [-11.748, -4.959, 19.637], [-9.54, -2.752, 17.132], [-11.82, -0.846, 17.018], [-9.636, 1.377, 19.773], [-11.687, -0.558, 19.693], [-9.666, 1.712, 17.012], [-7.462, -0.874, 17.008], [-5.486, 1.561, 19.825], [-7.533, -0.446, 19.653], [-5.526, 1.906, 17.08], [-8.344, -3.003, 13.913], [-6.941, -0.007, 13.909], [-5.545, 2.964, 13.914], [-5.552, -4.48, 13.895], [-4.167, -1.492, 13.895], [-2.759, 1.491, 13.906], [-2.776, -5.994, 13.895], [-1.389, -2.995, 13.954], [0.012, 0.008, 13.903], [-4.85, -6.757, 13.948], [-3.474, -3.723, 13.958], [-2.065, -0.747, 13.965], [-10.408, -3.746, 13.936], [-9.033, -0.748, 13.966], [-7.625, 2.227, 13.958], [-7.634, -5.264, 13.997], [-6.247, -2.256, 13.961], [-4.855, 0.745, 13.942], [-10.408, -3.75, 11.637], [-9.02, -0.75, 11.637], [-7.632, 2.25, 11.637], [-7.632, -5.25, 11.637], [-6.245, -2.25, 11.637], [-4.857, 0.75, 11.637], [-4.857, -6.75, 11.637], [-3.469, -3.75, 11.637], [-2.082, -0.75, 11.637], [-2.775, 1.5, 11.747], [-5.551, -4.5, 11.747], [-4.163, -1.5, 11.747], [0.0, 0.0, 11.747], [-2.775, -6.0, 11.747], [-1.388, -3.0, 11.747], [-5.551, 3.0, 11.747], [-8.326, -3.0, 11.747], [-6.939, 0.0, 11.747], [0.0, 0.0, 9.407], [-2.775, -6.0, 9.407], [-1.388, -3.0, 9.407], [-5.551, 3.0, 9.407], [-8.326, -3.0, 9.407], [-6.939, 0.0, 9.407], [-2.775, 1.5, 9.407], [-5.551, -4.5, 9.407], [-4.163, -1.5, 9.407], [-4.857, 0.75, 9.331], [-7.632, -5.25, 9.331], [-6.245, -2.25, 9.331], [-2.082, -0.75, 9.331], [-4.857, -6.75, 9.331], [-3.469, -3.75, 9.331], [-7.632, 2.25, 9.331], [-10.408, -3.75, 9.331], [-9.02, -0.75, 9.331], [-2.082, -0.75, 7.196], [-4.857, -6.75, 7.196], [-3.469, -3.75, 7.196], [-7.632, 2.25, 7.196], [-10.408, -3.75, 7.196], [-9.02, -0.75, 7.196], [-4.857, 0.75, 7.196], [-7.632, -5.25, 7.196], [-6.245, -2.25, 7.196], [-6.939, 0.0, 7.0], [-5.551, 3.0, 7.0], [-8.326, -3.0, 7.0], [-4.163, -1.5, 7.0], [-2.775, 1.5, 7.0], [-5.551, -4.5, 7.0], [-1.388, -3.0, 7.0], [0.0, 0.0, 7.0], [-2.775, -6.0, 7.0]]}, "structure_after_dft": {"cell_A": [[-8.326, 4.5, 0.0], [-4.163, -9.0, 0.0], [0.0, 0.0, 27.008]], "symbols": ["Sn", "Sn", "Se", "Se", "Sn", "Sn", "Se", "Se", "Sn", "Sn", "Se", "Se", "Sn", "Sn", "Se", "Se", "Sn", "Sn", "Se", "Se", "Zr", "Zr", "Zr", "Zr", "Zr", "Zr", "Zr", "Zr", "Zr", "N", "N", "N", "N", "N", "N", "N", "N", "N", "Zr", "Zr", "Zr", "Zr", "Zr", "Zr", "Zr", "Zr", "Zr", "N", "N", "N", "N", "N", "N", "N", "N", "N", "Zr", "Zr", "Zr", "Zr", "Zr", "Zr", "Zr", "Zr", "Zr", "N", "N", "N", "N", "N", "N", "N", "N", "N", "Zr", "Zr", "Zr", "Zr", "Zr", "Zr", "Zr", "Zr", "Zr", "N", "N", "N", "N", "N", "N", "N", "N", "N"], "positions_A": [[-16.343, -5.197, 17.018], [-14.372, -2.858, 19.671], [-16.386, -4.724, 19.635], [-14.423, -3.039, 16.913], [-15.672, -0.182, 16.728], [-14.099, 1.298, 20.307], [-16.153, -0.413, 19.671], [-14.274, 2.092, 17.754], [-12.123, -5.257, 16.917], [-9.886, -2.89, 19.462], [-12.036, -4.72, 19.476], [-9.705, -2.395, 16.746], [-12.708, -0.853, 16.699], [-10.156, 1.505, 19.707], [-12.133, -0.447, 19.363], [-10.038, 1.882, 16.986], [-7.777, -0.512, 17.002], [-5.846, 1.859, 19.691], [-7.991, -0.12, 19.623], [-5.79, 2.107, 16.971], [-8.343, -2.991, 14.067], [-6.942, -0.005, 14.006], [-5.547, 2.969, 14.021], [-5.55, -4.43, 13.99], [-4.175, -1.473, 13.973], [-2.758, 1.513, 14.012], [-2.755, -6.041, 14.103], [-1.399, -2.999, 14.015], [0.004, 0.013, 13.98], [-4.843, -6.775, 13.941], [-3.469, -3.692, 13.962], [-2.078, -0.741, 13.986], [-10.413, -3.782, 13.95], [-9.03, -0.724, 13.963], [-7.64, 2.234, 13.975], [-7.629, -5.321, 13.96], [-6.241, -2.245, 14.019], [-4.85, 0.77, 13.966], [-10.408, -3.75, 11.696], [-9.02, -0.75, 11.696], [-7.632, 2.25, 11.696], [-7.632, -5.25, 11.696], [-6.245, -2.25, 11.696], [-4.857, 0.75, 11.696], [-4.857, -6.75, 11.696], [-3.469, -3.75, 11.696], [-2.082, -0.75, 11.696], [-2.775, 1.5, 11.817], [-5.551, -4.5, 11.817], [-4.163, -1.5, 11.817], [0.0, 0.0, 11.817], [-2.775, -6.0, 11.817], [-1.388, -3.0, 11.817], [-5.551, 3.0, 11.817], [-8.326, -3.0, 11.817], [-6.939, 0.0, 11.817], [0.0, 0.0, 9.483], [-2.775, -6.0, 9.483], [-1.388, -3.0, 9.483], [-5.551, 3.0, 9.483], [-8.326, -3.0, 9.483], [-6.939, 0.0, 9.483], [-2.775, 1.5, 9.483], [-5.551, -4.5, 9.483], [-4.163, -1.5, 9.483], [-4.857, 0.75, 9.4], [-7.632, -5.25, 9.4], [-6.245, -2.25, 9.4], [-2.082, -0.75, 9.4], [-4.857, -6.75, 9.4], [-3.469, -3.75, 9.4], [-7.632, 2.25, 9.4], [-10.408, -3.75, 9.4], [-9.02, -0.75, 9.4], [-2.082, -0.75, 7.268], [-4.857, -6.75, 7.268], [-3.469, -3.75, 7.268], [-7.632, 2.25, 7.268], [-10.408, -3.75, 7.268], [-9.02, -0.75, 7.268], [-4.857, 0.75, 7.268], [-7.632, -5.25, 7.268], [-6.245, -2.25, 7.268], [-6.939, 0.0, 7.111], [-5.551, 3.0, 7.111], [-8.326, -3.0, 7.111], [-4.163, -1.5, 7.111], [-2.775, 1.5, 7.111], [-5.551, -4.5, 7.111], [-1.388, -3.0, 7.111], [0.0, 0.0, 7.111], [-2.775, -6.0, 7.111]]}}, {"contact_thickness": "5 planes", "contact_strains": [0.0364, -0.0412], "area_A2": 93.68, "weight": 0.5, "values": {"electron_barrier_eV": 0.242, "hole_barrier_eV": 1.304, "work_function_of_slab_underside_eV": 2.261, "vacuum_level_change_on_adding_sheet_eV": 1.201, "rigid_work_of_separation_J_per_m2": 1.251, "spacing_between_outer_planes_A": 2.897}, "largest_force_eV_per_A": 0.027, "structure_from_learned_potential": {"cell_A": [[-8.326, 4.5, 0.0], [-4.163, -9.0, 0.0], [0.0, 0.0, 29.287]], "symbols": ["Sn", "Sn", "Se", "Se", "Sn", "Sn", "Se", "Se", "Sn", "Sn", "Se", "Se", "Sn", "Sn", "Se", "Se", "Sn", "Sn", "Se", "Se", "Zr", "Zr", "Zr", "Zr", "Zr", "Zr", "Zr", "Zr", "Zr", "N", "N", "N", "N", "N", "N", "N", "N", "N", "Zr", "Zr", "Zr", "Zr", "Zr", "Zr", "Zr", "Zr", "Zr", "N", "N", "N", "N", "N", "N", "N", "N", "N", "Zr", "Zr", "Zr", "Zr", "Zr", "Zr", "Zr", "Zr", "Zr", "N", "N", "N", "N", "N", "N", "N", "N", "N", "Zr", "Zr", "Zr", "Zr", "Zr", "Zr", "Zr", "Zr", "Zr", "N", "N", "N", "N", "N", "N", "N", "N", "N", "Zr", "Zr", "Zr", "Zr", "Zr", "Zr", "Zr", "Zr", "Zr", "N", "N", "N", "N", "N", "N", "N", "N", "N"], "positions_A": [[-15.885, -0.799, 19.458], [-13.757, 1.245, 22.287], [-15.86, -0.641, 22.237], [-13.739, 1.503, 19.565], [-15.761, 3.526, 19.327], [-13.803, 5.951, 22.166], [-15.846, 3.942, 21.976], [-13.849, 6.28, 19.433], [-11.788, -0.977, 19.328], [-9.613, 1.282, 22.081], [-11.667, -0.661, 21.988], [-9.644, 1.643, 19.326], [-11.722, 3.58, 19.331], [-9.719, 5.81, 22.237], [-11.78, 3.924, 21.993], [-9.731, 6.077, 19.522], [-7.591, 3.664, 19.292], [-5.424, 5.795, 22.216], [-7.564, 3.936, 21.964], [-5.342, 6.133, 19.464], [-8.344, -3.004, 16.216], [-6.939, -0.009, 16.218], [-5.545, 2.968, 16.212], [-5.553, -4.475, 16.204], [-4.163, -1.492, 16.202], [-2.76, 1.492, 16.209], [-2.778, -5.99, 16.2], [-1.387, -2.999, 16.263], [0.011, 0.008, 16.211], [-4.851, -6.755, 16.268], [-3.474, -3.726, 16.279], [-2.062, -0.745, 16.287], [-10.409, -3.743, 16.255], [-9.032, -0.75, 16.287], [-7.624, 2.225, 16.278], [-7.636, -5.254, 16.321], [-6.245, -2.255, 16.279], [-4.854, 0.744, 16.263], [-10.408, -3.75, 13.966], [-9.02, -0.75, 13.966], [-7.632, 2.25, 13.966], [-7.632, -5.25, 13.966], [-6.245, -2.25, 13.966], [-4.857, 0.75, 13.966], [-4.857, -6.75, 13.966], [-3.469, -3.75, 13.966], [-2.082, -0.75, 13.966], [-2.775, 1.5, 14.026], [-5.551, -4.5, 14.026], [-4.163, -1.5, 14.026], [0.0, 0.0, 14.026], [-2.775, -6.0, 14.026], [-1.388, -3.0, 14.026], [-5.551, 3.0, 14.026], [-8.326, -3.0, 14.026], [-6.939, 0.0, 14.026], [0.0, 0.0, 11.682], [-2.775, -6.0, 11.682], [-1.388, -3.0, 11.682], [-5.551, 3.0, 11.682], [-8.326, -3.0, 11.682], [-6.939, 0.0, 11.682], [-2.775, 1.5, 11.682], [-5.551, -4.5, 11.682], [-4.163, -1.5, 11.682], [-4.857, 0.75, 11.681], [-7.632, -5.25, 11.681], [-6.245, -2.25, 11.681], [-2.082, -0.75, 11.681], [-4.857, -6.75, 11.681], [-3.469, -3.75, 11.681], [-7.632, 2.25, 11.681], [-10.408, -3.75, 11.681], [-9.02, -0.75, 11.681], [-2.082, -0.75, 9.401], [-4.857, -6.75, 9.401], [-3.469, -3.75, 9.401], [-7.632, 2.25, 9.401], [-10.408, -3.75, 9.401], [-9.02, -0.75, 9.401], [-4.857, 0.75, 9.401], [-7.632, -5.25, 9.401], [-6.245, -2.25, 9.401], [-6.939, 0.0, 9.367], [-5.551, 3.0, 9.367], [-8.326, -3.0, 9.367], [-4.163, -1.5, 9.367], [-2.775, 1.5, 9.367], [-5.551, -4.5, 9.367], [-1.388, -3.0, 9.367], [0.0, 0.0, 9.367], [-2.775, -6.0, 9.367], [-4.163, -1.5, 7.203], [-2.775, 1.5, 7.203], [-5.551, -4.5, 7.203], [-1.388, -3.0, 7.203], [0.0, 0.0, 7.203], [-2.775, -6.0, 7.203], [-6.939, 0.0, 7.203], [-5.551, 3.0, 7.203], [-8.326, -3.0, 7.203], [-9.02, -0.75, 7.0], [-7.632, 2.25, 7.0], [-10.408, -3.75, 7.0], [-6.245, -2.25, 7.0], [-4.857, 0.75, 7.0], [-7.632, -5.25, 7.0], [-3.469, -3.75, 7.0], [-2.082, -0.75, 7.0], [-4.857, -6.75, 7.0]]}, "structure_after_dft": {"cell_A": [[-8.326, 4.5, 0.0], [-4.163, -9.0, 0.0], [0.0, 0.0, 29.287]], "symbols": ["Sn", "Sn", "Se", "Se", "Sn", "Sn", "Se", "Se", "Sn", "Sn", "Se", "Se", "Sn", "Sn", "Se", "Se", "Sn", "Sn", "Se", "Se", "Zr", "Zr", "Zr", "Zr", "Zr", "Zr", "Zr", "Zr", "Zr", "N", "N", "N", "N", "N", "N", "N", "N", "N", "Zr", "Zr", "Zr", "Zr", "Zr", "Zr", "Zr", "Zr", "Zr", "N", "N", "N", "N", "N", "N", "N", "N", "N", "Zr", "Zr", "Zr", "Zr", "Zr", "Zr", "Zr", "Zr", "Zr", "N", "N", "N", "N", "N", "N", "N", "N", "N", "Zr", "Zr", "Zr", "Zr", "Zr", "Zr", "Zr", "Zr", "Zr", "N", "N", "N", "N", "N", "N", "N", "N", "N", "Zr", "Zr", "Zr", "Zr", "Zr", "Zr", "Zr", "Zr", "Zr", "N", "N", "N", "N", "N", "N", "N", "N", "N"], "positions_A": [[-15.682, -0.446, 19.128], [-13.875, 1.249, 22.48], [-15.949, -0.502, 22.023], [-14.012, 1.963, 19.907], [-15.895, 3.789, 19.224], [-14.014, 6.238, 21.909], [-16.122, 4.254, 21.835], [-13.972, 6.552, 19.204], [-12.524, -0.895, 18.86], [-9.973, 1.377, 21.912], [-11.953, -0.55, 21.553], [-9.857, 1.83, 19.216], [-11.97, 3.714, 19.267], [-9.948, 6.027, 21.958], [-12.014, 4.195, 21.866], [-10.077, 5.955, 19.232], [-7.797, 3.708, 19.138], [-5.494, 5.982, 21.765], [-7.68, 4.175, 21.727], [-5.288, 6.358, 19.056], [-8.351, -3.0, 16.239], [-6.949, -0.006, 16.213], [-5.538, 2.944, 16.22], [-5.563, -4.441, 16.21], [-4.17, -1.467, 16.187], [-2.749, 1.495, 16.211], [-2.754, -6.022, 16.244], [-1.402, -2.998, 16.235], [0.017, -0.004, 16.198], [-4.848, -6.768, 16.201], [-3.472, -3.706, 16.228], [-2.071, -0.745, 16.249], [-10.412, -3.765, 16.198], [-9.036, -0.74, 16.232], [-7.633, 2.228, 16.241], [-7.634, -5.276, 16.281], [-6.246, -2.251, 16.276], [-4.847, 0.752, 16.225], [-10.408, -3.75, 13.961], [-9.02, -0.75, 13.961], [-7.632, 2.25, 13.961], [-7.632, -5.25, 13.961], [-6.245, -2.25, 13.961], [-4.857, 0.75, 13.961], [-4.857, -6.75, 13.961], [-3.469, -3.75, 13.961], [-2.082, -0.75, 13.961], [-2.775, 1.5, 13.977], [-5.551, -4.5, 13.977], [-4.163, -1.5, 13.977], [0.0, 0.0, 13.977], [-2.775, -6.0, 13.977], [-1.388, -3.0, 13.977], [-5.551, 3.0, 13.977], [-8.326, -3.0, 13.977], [-6.939, 0.0, 13.977], [0.0, 0.0, 11.659], [-2.775, -6.0, 11.659], [-1.388, -3.0, 11.659], [-5.551, 3.0, 11.659], [-8.326, -3.0, 11.659], [-6.939, 0.0, 11.659], [-2.775, 1.5, 11.659], [-5.551, -4.5, 11.659], [-4.163, -1.5, 11.659], [-4.857, 0.75, 11.669], [-7.632, -5.25, 11.669], [-6.245, -2.25, 11.669], [-2.082, -0.75, 11.669], [-4.857, -6.75, 11.669], [-3.469, -3.75, 11.669], [-7.632, 2.25, 11.669], [-10.408, -3.75, 11.669], [-9.02, -0.75, 11.669], [-2.082, -0.75, 9.376], [-4.857, -6.75, 9.376], [-3.469, -3.75, 9.376], [-7.632, 2.25, 9.376], [-10.408, -3.75, 9.376], [-9.02, -0.75, 9.376], [-4.857, 0.75, 9.376], [-7.632, -5.25, 9.376], [-6.245, -2.25, 9.376], [-6.939, 0.0, 9.375], [-5.551, 3.0, 9.375], [-8.326, -3.0, 9.375], [-4.163, -1.5, 9.375], [-2.775, 1.5, 9.375], [-5.551, -4.5, 9.375], [-1.388, -3.0, 9.375], [0.0, 0.0, 9.375], [-2.775, -6.0, 9.375], [-4.163, -1.5, 7.193], [-2.775, 1.5, 7.193], [-5.551, -4.5, 7.193], [-1.388, -3.0, 7.193], [0.0, 0.0, 7.193], [-2.775, -6.0, 7.193], [-6.939, 0.0, 7.193], [-5.551, 3.0, 7.193], [-8.326, -3.0, 7.193], [-9.02, -0.75, 7.015], [-7.632, 2.25, 7.015], [-10.408, -3.75, 7.015], [-6.245, -2.25, 7.015], [-4.857, 0.75, 7.015], [-7.632, -5.25, 7.015], [-3.469, -3.75, 7.015], [-2.082, -0.75, 7.015], [-4.857, -6.75, 7.015]]}}], "notes_on_the_results": {"notes": ["a bond in the sheet has changed by over 10%, so the barriers only say where the free sheet's edges would lie"]}, "run_times": ["starting structure from the learned potential PET-MAD, 2 runs (92 to 110 atoms): 51 to 55 s each on 16 vCPUs (AMD EPYC).", "r²SCAN+rVV10 relaxation in our DFT code (92 atoms): 2,729 s on 16 vCPUs (AMD EPYC).", "r²SCAN+rVV10 single point in our DFT code, 2 runs (92 to 110 atoms): 109 to 184 s each on 60 vCPUs (AMD EPYC).", "r²SCAN+rVV10 single points on the whole and its two parts in our DFT code (92 atoms): 455 s on 16 vCPUs (Intel Xeon).", "r²SCAN+rVV10 relaxation in our DFT code (110 atoms): 1,343 s on 60 vCPUs (AMD EPYC).", "r²SCAN+rVV10 single points on the whole and its two parts in our DFT code (110 atoms): 210 s on 60 vCPUs (AMD EPYC)."]}